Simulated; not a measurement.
{"subject": "Diffusion of one N adatom on Co(0001)", "series": ["Adatoms on Co(0001), in which the adatom changes", "N adatoms on metals' close-packed faces, in which the substrate's metal changes"], "substrate": "The cell has Co₆₄ and one adatom, in 10.06 × 10.06 Å at 60°, and is 22.0 Å high. It was cut from the hcp crystal (a = 2.516 Å in RPBE, and r²SCAN+rVV10's c/a of 1.626), with close-packed rows along x, and its lowest 32 atoms are held. In RPBE the slab's moments of over 0.3 μB are all parallel. The clean slab was relaxed in each semilocal method, also from one random shake, which found nothing lower by over 0.02 eV. No other reconstruction was tried, whatever the real face does.", "method": {"RPBE": "Plane-wave PAW in the DFT code, with a cutoff of 510 eV (the middle of a smooth one), 3 × 3 k-points centred on Γ, Gaussian smearing of 0.15 eV extrapolated to zero, and a dipole correction. Spin is collinear, with a free moment. Each site and saddle is converged to 0.03 eV/Å on DFT's own forces, and each saddle's DFT curvature along its path is negative or nearly zero, unless a doubt says otherwise. Forces had an SCF tolerance of 1e-6 eV an atom, which is looser than the default. Each energy had the default, and the program's search for lower electronic states. In a magnetic slab that search keeps the order of the slab's moments.", "r²SCAN+rVV10": "Converged in the same way at its own lattice constant (-2.1%), with a cutoff of 510 eV. RPBE's points didn't give its barriers, so it had a search of its own, from those paths.", "search": "The learned potential PET-OMat-S v1.0.0, corrected to this case's 10 RPBE points, proposed the structures. From 6 unlike places it found 2 sites and traced 2 paths between sites. Exchange with the surface's atoms isn't covered. Every energy here is DFT's, but which sites a saddle joins, and the stability of each point in other directions, rest on that corrected potential.", "left_out": "The energies have no zero-point or thermal part, and no spin–orbit coupling. The cell is neutral, and the surface has no defects but those named."}, "known_errors": ["Against 87 measured barriers on flat faces, mostly of metals, r²SCAN+rVV10's median error is 26% (0.08 eV), more often too high than too low, which misses our mark of 20%. Between cases that share an adatom or a substrate and differ by over 0.1 eV, it has the right order in 169 of 186 pairs, with a mean error of 47% of the mean difference. The measurements have errors too, and those of different laboratories sometimes differ severalfold. On the 67 that all three have, the median errors are 25% in r²SCAN+rVV10, 26% in PBEsol and 19% in RPBE.", "Against 26 measured adsorption energies of metal atoms, nearly all on metals, r²SCAN+rVV10's median error is 26% (0.53 eV; always guessing the measured median gives 15%), and it binds too strongly in 21. That misses our mark of 10%.", "A harder search from other starts, begun on another potential, was made for 24 random cases of this sort. It changed none of 31 barriers by over 0.03 eV, and 2 more had a value in only one of the searches. Rearranged structures are only met by chance, and it met one over 0.1 eV below the usual search's lowest in 1 of those cases. In one its lowest site was 1.6 eV (20%) higher.", "In 15 random cases on flat metals, two more layers with a finer k-mesh and more vacuum changed barriers by a mean of 0.01 eV (2% of their mean size) and at most 0.03 eV, and adsorption energies by a mean of 0.04 eV (1% or less of their mean size) and at most 0.14 eV. In 1 case the larger cell gave no barrier. In one more the two cells' lowest sites were unlike structures, 2.8 eV apart.", "In 11 random cases on flat metals, a wider cell changed barriers by a mean of 0.01 eV (3% of their mean size) and at most 0.07 eV, and adsorption energies by a mean of 0.04 eV (1% of their mean size) and at most 0.11 eV. In one more the two cells' lowest sites were unlike structures, 1.1 eV apart."], "meanings": "An adsorption energy is from the clean slab and the free atom, and is negative where the atom binds. A barrier for hopping is the highest saddle on the lowest route that was found from the adatom's lowest site to a copy of it, less that site's energy. A structure counts as rearranged, and not as a site, if an atom of the slab has left its place, or if the adatom lies over 2 Å below where it would touch the slab from above (by covalent radii).", "energies_eV": {"barrier for hopping, in the easiest direction": {"RPBE": 0.441, "r²SCAN+rVV10": 0.265}, "adsorption energy": {"RPBE": -5.116, "r²SCAN+rVV10": -5.027}}, "rates_per_second": {"about": "At 25, 100, 250 and 400 °C, for crossing one copy of that saddle from the site that its barrier counts from, by transition-state theory with no tunnelling or recrossing. Every method takes RPBE's prefactors, which treat the adatom alone, on a held slab, as a quantum harmonic oscillator. The prefactors haven't been checked against measurements, and an error of 0.1 eV in a barrier changes a rate 49-fold at 25 °C and 5.6-fold at 400 °C.", "hopping, in the easiest direction": {"prefactor": "1.1e13, 1.1e13, 1.0e13, 1.0e13 (from vibrations of 13.5, 13.6 and 15.4 THz at the site, and 15.1 and 18.2 THz across the saddle)", "RPBE": "3.8e5, 1.2e7, 5.9e8, 5.2e9", "r²SCAN+rVV10": "3.6e8, 2.8e9, 2.9e10, 1.1e11"}}, "routes_in_RPBE": {"barrier for hopping, in the easiest direction": "Routes of this height span the whole plane. On the corrected potential one of them has 2 moves, of 1.5 and 1.5 Å, and advances by (-2.5, 0.0) Å."}, "sites_and_saddles_in_RPBE": {"lowest site": {"place": "an hcp hollow (above an atom of the second layer)", "nearest_neighbours_A": "3 Co at 1.77", "height_over_the_clean_slab's_outermost_atom_A": 1.02, "most_displaced_atom_of_the_slab": "Co, by 0.09 Å", "adatom's_Bader_charge_e": -0.91, "adatom's_Hirshfeld_moment_muB_along_the_top_layer's": -0.07, "change_in_the_work_function_eV": 0.1, "atoms_around_the_adatom_A": "N 0.00 0.00 0.00; Co 1.30 -0.75 -0.95; Co 0.00 1.50 -0.94; Co -1.30 -0.75 -0.94; Co 0.00 0.00 -2.99; Co 2.55 1.47 -1.03; Co -2.55 1.47 -1.03; Co 0.00 -2.95 -1.03; Co 1.25 2.17 -2.98; Co 2.51 0.00 -2.98; Co -2.51 0.00 -2.98; Co -1.26 2.17 -2.98; Co -1.25 -2.17 -2.98; Co 1.25 -2.17 -2.98; Co 1.26 3.63 -1.03; Co 2.52 -2.91 -1.03; Co 3.78 -0.73 -1.03; Co -1.26 3.63 -1.03; Co -3.78 -0.73 -1.03; Co -2.52 -2.91 -1.03"}, "saddle of the hop": {"energy_over_the_lowest_site_eV": 0.441, "place": "a bridge", "nearest_neighbours_A": "2 Co at 1.72", "height_over_the_clean_slab's_outermost_atom_A": 1.03, "most_displaced_atom_of_the_slab": "Co, by 0.17 Å", "adatom's_Bader_charge_e": -0.93, "adatom's_Hirshfeld_moment_muB_along_the_top_layer's": -0.01, "change_in_the_work_function_eV": 0.09, "adatom's_rough_share_of_the_motion_along_the_path": 0.86, "atoms_around_the_adatom_A": "N 0.00 0.00 0.00; Co 0.70 1.23 -0.98; Co -0.72 -1.22 -0.98; Co -1.81 1.04 -0.95; Co 1.83 -1.06 -0.97; Co 0.63 -0.36 -3.00; Co -0.63 3.30 -1.05; Co -3.17 -1.11 -1.05; Co 3.18 1.11 -1.05; Co 0.63 -3.31 -1.05; Co -1.88 -0.38 -2.98; Co -0.61 1.81 -2.98; Co 1.91 3.30 -1.05; Co -1.90 -3.30 -1.05; Co -0.61 -2.56 -3.02; Co 1.91 1.81 -3.02"}, "other site 1": {"energy_over_the_lowest_site_eV": 0.206, "place": "an fcc hollow (above no atom of the second layer)", "nearest_neighbours_A": "3 Co at 1.79", "height_over_the_clean_slab's_outermost_atom_A": 1.12, "most_displaced_atom_of_the_slab": "Co, by 0.12 Å", "adatom's_Bader_charge_e": -0.92, "adatom's_Hirshfeld_moment_muB_along_the_top_layer's": 0.01, "change_in_the_work_function_eV": 0.12, "atoms_around_the_adatom_A": "N 0.00 0.00 0.00; Co 0.00 -1.48 -1.01; Co -1.28 0.74 -1.01; Co 1.28 0.74 -1.01; Co 2.54 -1.47 -1.14; Co -2.54 -1.47 -1.14; Co 0.00 2.94 -1.14; Co 1.26 -0.73 -3.07; Co -1.26 -0.73 -3.07; Co 0.00 1.45 -3.07; Co 1.26 -3.63 -1.14; Co 3.77 0.72 -1.14; Co -1.26 -3.63 -1.14; Co 2.51 2.90 -1.14; Co -3.77 0.72 -1.14; Co -2.51 2.90 -1.14"}}, "in_the_other_searches": {"r²SCAN+rVV10": {"lowest site": {"place": "an fcc hollow (above no atom of the second layer)", "nearest_neighbours_A": "3 Co at 1.78", "size_of_the_adatom's_moment_muB": 0.13}, "saddle of the easiest hop": {"place": "a bridge", "nearest_neighbours_A": "2 Co at 1.73", "size_of_the_adatom's_moment_muB": 0.06}}}, "clean_surface": {"work_function_eV": {"RPBE": 4.75, "r²SCAN+rVV10": 5.11}, "top_layer's_d_band_centre_from_the_Fermi_level_eV": {"RPBE": {"Co": -1.36}}, "largest_Hirshfeld_moment_of_an_atom_muB": {"RPBE": 1.77, "r²SCAN+rVV10": 1.87}}, "free_atom": {"moment_muB": {"RPBE": 3.0, "r²SCAN+rVV10": 3.0}}, "run_times": ["r²SCAN+rVV10 relaxation of a bulk metal in the DFT code (2 atoms): 14 s on 8 vCPUs (AMD EPYC).", "r²SCAN+rVV10 relaxation of a clean slab (64 atoms): 1,000 s on 16 vCPUs (AMD EPYC).", "RPBE relaxation of a bulk metal in the DFT code (2 atoms): 13 s on 8 vCPUs (AMD EPYC).", "RPBE relaxation of a clean slab, 2 runs (64 atoms): 28 to 134 s each on 16 vCPUs (AMD EPYC).", "search for sites and paths on the learned potential PET-OMat-S v1.0.0 (65 atoms): 58 s on 8 vCPUs (Intel Xeon).", "RPBE single points that steer the search in the DFT code, 2 runs (65 atoms): 128 to 226 s each on 16 vCPUs (Intel Xeon).", "search for sites and paths on the learned potential PET-OMat-S v1.0.0, corrected to the DFT points so far, 5 runs (65 atoms): 51 to 125 s each on 8 vCPUs (AMD EPYC, Intel Xeon).", "RPBE points that settle a minimum, and its search for lower states, in the DFT code, 2 runs (65 atoms): 234 to 270 s each on 16 vCPUs (Intel Xeon).", "RPBE points that settle a saddle, and its search for lower states, in the DFT code (65 atoms): 274 s on 16 vCPUs (AMD EPYC).", "RPBE single point of a clean slab, with the search for lower states, in the DFT code (64 atoms): 461 s on 16 vCPUs (AMD EPYC 9755).", "RPBE states of a free atom in the DFT code (1 atoms): 16 s on 8 vCPUs (AMD EPYC).", "RPBE single points for the adatom's vibrations in the DFT code, 2 runs (65 atoms): 403 to 419 s each on 16 vCPUs (Intel Xeon).", "r²SCAN+rVV10 single point of a clean slab, with the search for lower states, in the DFT code (64 atoms): 250 s on 16 vCPUs (AMD EPYC).", "r²SCAN+rVV10 states of a free atom in the DFT code (1 atoms): 41 s on 8 vCPUs (AMD EPYC).", "r²SCAN+rVV10 points that settle a minimum, and its search for lower states, in the DFT code, 2 runs (65 atoms): 498 to 752 s each on 16 vCPUs (AMD EPYC, AMD EPYC 9755).", "r²SCAN+rVV10 points that settle a saddle, and its search for lower states, in the DFT code (65 atoms): 1,011 s on 16 vCPUs (Intel Xeon).", "r²SCAN+rVV10 single points that steer the search in the DFT code (65 atoms): 89 s on 16 vCPUs (AMD EPYC)."]}